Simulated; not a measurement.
{"formula": "BaCaVO(PO4)2", "space_group": "P2_1/c", "property": "surface energy and band edges", "of": {"face": "(1 0 -2)", "termination": "Ba, with O at 0.09 Å beneath it as cut"}, "method": {"name": "r²SCAN+U (U = 1 eV on V) on a slab, with HSE06 for the band edges that are marked so", "program": "dft", "known_error": "Magnets with a gap are untested, and on ten faces of other crystals ionisation energies were on average 0.8 eV too low in r²SCAN and 0.4 eV off in HSE06, and up to 1.7 and 1.1 too low. No slab in those tests had a U."}, "notes": ["The slab was started in the crystal's magnetic order, and no other was tried at the face.", "The moments are sizes, for each element's outermost atoms, however deep those lie. Each is within a sphere whose radius is about 0.4 of its atom's shortest bond, so a change in that bond at the face changes the value by that alone.", "The cut breaks 12.3 Ba–O (2.85 to 2.95 Å) and 3.1 Ca–O (2.31 Å) bonds per nm², for the two new faces together.", "In the slab's middle, the orbitals that have a U started from the crystal's own filling. Near its faces they went on from a thinner slab's, which had started from that too. The free atoms were slightly shaken. The outer ions' other fillings weren't searched, and one may lie lower.", "The slab is bare and stoichiometric. A learned potential (PET-OMat) chose its cut and starting positions, from which r²SCAN+U relaxed it, with its middle held. A reconstruction may have been missed.", "The remaining notes are on the crystal's structure and ground state.", "r²SCAN+U can choose the wrong magnetic order, or give one to a crystal that really has none.", "A U can give moments to a compound with one d electron that really has none, as it does the metal SrVO₃, and VO₂, whose ions really pair."], "caution": "Some of these results are doubtful; see the notes after them.", "structure": {"cell": {"a": 7.307, "b": 7.053, "c": 14.474, "beta": 101.62}, "sites": [["Ba", "4e", 0.1211, 0.2347, 0.0718], ["Ca", "4e", 0.3114, 0.0193, 0.8395], ["V", "4e", 0.3456, 0.5155, 0.8323], ["P", "4e", 0.038, 0.7235, 0.1994], ["P", "4e", 0.3779, 0.7241, 0.9989], ["O", "4e", 0.0033, 0.6179, 0.6268], ["O", "4e", 0.1359, 0.5482, 0.1744], ["O", "4e", 0.1522, 0.7141, 0.7979], ["O", "4e", 0.1615, 0.1793, 0.2806], ["O", "4e", 0.2387, 0.5599, 0.9753], ["O", "4e", 0.2837, 0.5827, 0.4956], ["O", "4e", 0.4536, 0.5301, 0.7457], ["O", "4e", 0.4785, 0.201, 0.4076], ["O", "4e", 0.4868, 0.7208, 0.915]], "relaxed_in": "r²SCAN+U (U = 1 eV on V)", "starting_structure": "a measured one from the Crystallography Open Database", "slab": {"atoms": 168, "thickness_A": 16.9, "surface_cell": {"a": 7.05, "b": 18.38, "gamma": 90.0}}}, "values": {"surface_energy_J_per_m2": 0.54, "ionisation_energy_eV": 4.52, "electron_affinity_eV": 2.22, "ionisation_energy_hse06_eV": 5.6, "electron_affinity_hse06_eV": 1.6, "gap_at_face_eV": 2.3, "tensile_surface_stress_averaged_over_directions_N_per_m": 0.1, "outer_atoms_move_out_from_slab_middle_A": {"Ba": -0.38}, "moment_within_spheres_of_topmost_atoms_μB": {"V": 0.71}, "their_moment_within_spheres_in_the_crystal_μB": {"V": 0.72}}, "ground_state": {"method": "r²SCAN+U", "program": "dft", "energy_above_hull_meV_per_atom": 0, "magnetic_order": "ferromagnetic", "kind_of_order_is_decided_in_this_method": false}, "notes_on_the_results": {"notes": ["In HSE06 the crystal and the slab may have their open shells in different states, so its band edges are less sure.", "The remaining notes are on the crystal's structure and ground state.", "The magnetic order is undecided, since the lowest states are too close to rank with confidence."]}, "run_times": {"this_property": ["The learned potential PET-OMat, first guess at the structure, which DFT may not use (56 atoms): 20 s on 4 vCPUs (AMD EPYC).", "The learned potential PET-OMat, screening and relaxations of candidate slabs, 5 runs: from 13 s (at most 96 atoms) to 36 min (at most 200 atoms, 12 faces) on 16 vCPUs (AMD EPYC), summing to 47 min.", "r²SCAN+U relaxation in a fixed cell, 9 runs (spin-polarised): from 77 s (56 atoms, 18 k-points, 7 steps) to 7.9 min (168 atoms, 6 k-points, cell with vacuum, 8 steps) on 16 vCPUs (AMD EPYC), summing to 35 min.", "r²SCAN+U single point, 11 runs (spin-polarised): from 20 s (56 atoms, 18 k-points) to 4.8 min (168 atoms, 6 k-points, cell with vacuum) on 16 vCPUs (AMD EPYC), summing to 21 min.", "r²SCAN+U single point with band energies, 4 runs (spin-polarised): from 24 s (56 atoms, 12 k-points, bands at 1 k-point) to 14 min (168 atoms, 6 k-points, bands at 17 k-points, cell with vacuum) on 16 vCPUs (AMD EPYC), summing to 33 min.", "HSE06 single point with band energies (56 atoms, 12 k-points, bands at 2 k-points, spin-polarised): 77 s on 32 vCPUs (AMD EPYC).", "HSE06 single point, 2 runs (112 atoms, 2 k-points, spin-polarised, cell with vacuum): 54 to 77 min each on 32 vCPUs (AMD EPYC).", "Together these used 106 vCPU-hours.", "These runs were for 3 cuts of its faces together."]}}